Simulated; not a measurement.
{"formula": "MnCoSi2", "space_group": "P4/mmm", "property": "magnetic ordering temperature, exchange couplings and magnons", "method": {"name": "r²SCAN linear response, with a classical Monte Carlo", "program": "The DFT code and UppASD 6.0.2"}, "notes": ["The spins are turned slightly, with all the electrons free to relax, and the energy is mapped on E = −Σ J e·e over pairs of unit vectors, so a positive J favours parallel spins.", "The Curie–Weiss temperature is much rougher than an ordering temperature, and can have the wrong sign where couplings compete.", "A coupling's neighbours are the number of such pairs that an atom of its first site has, on average.", "The remaining notes are on the crystal's structure and ground state.", "r²SCAN puts the magnetic metals Cr, Fe and Co too low in energy beside many of their compounds, so one that has been made can seem unstable, most of all where that element is among its competing phases."], "caution": "Some of these results are doubtful; see the notes after them.", "values": {"curie_temperature_K": 70, "mean_field_temperature_K": 126, "curie_weiss_temperature_K": 126, "model_keeps_the_order": true, "magnon_bandwidth_meV": 311, "mean_spins_by_hirshfeld_partitioning_μB": {"Co": 0.3}, "chief_couplings": [{"pair": "Co–Co", "distance_Å": 2.79, "neighbours": 2, "J_meV": 9.7}, {"pair": "Co–Co", "distance_Å": 3.85, "neighbours": 4, "J_meV": 0.11}, {"pair": "Co–Co", "distance_Å": 4.76, "neighbours": 8, "J_meV": 0.27}, {"pair": "Co–Co", "distance_Å": 5.58, "neighbours": 2, "J_meV": 4.2}, {"pair": "Co–Co", "distance_Å": 6.78, "neighbours": 8, "J_meV": 0.09}, {"pair": "Co–Co", "distance_Å": 8.37, "neighbours": 2, "J_meV": 0.9}]}, "structure": {"cell": {"a": 3.854, "c": 2.788}, "sites": [["Mn", "1a", 0, 0, 0], ["Co", "1c", 0.5, 0.5, 0], ["Si", "2e", 0, 0.5, 0.5]], "relaxed_in": "r²SCAN", "starting_structure": "a calculated one from the Alexandria database"}, "ground_state": {"method": "r²SCAN", "program": "dft", "energy_above_hull_meV_per_atom": 99, "magnetic_order": "ferromagnetic", "kind_of_order_is_decided_in_this_method": false}, "notes_on_the_results": {"notes": ["In this calculation it is a metal. The moment on Mn (0.13 μB) counts as induced, and not as a spin. Induced moments are by Hirshfeld's partitioning. The spins of Co are given the atoms' own moments, by Hirshfeld's partitioning, since the DFT code's figure for the moment that turns with each is much smaller, or of the other sign. The magnons depend on that choice, and are rough.", "All of one atom's couplings add up to: Co +32.7 meV. The model fades them out between 12 and 24 Å, and each sum is of the faded ones, though the chief couplings are given whole.", "In the model this order is stable against every small turn, so no spiral, canting or other order lies lower.", "Moments this small change their size as they turn, which the model leaves out, so the temperatures may be wrong by a factor of two or more.", "The magnons are from linear spin-wave theory without anisotropy, and the stiffness D of ħω = Dq² is 636 meV Å², the geometric mean of three principal values that run from 310 to 2700. That is an exchange stiffness A of 0.87 pJ/m. The stiffness is for the crystal's own net moment, which is 0.47 times the sum of the model's spins. With the two so far apart, neither stiffness is given as a value. The higher magnons would be broadened by the electrons' spin flips. The model holds these small moments at a fixed size, so its magnons may be far off.", "The response is on a k-mesh of 2,662 points, with a smearing of 0.1 eV.", "A metal's distant couplings converge slowly. In our test on 142 metals of up to 16 atoms, by the force theorem, a k-mesh 1.5 times as fine, with the couplings faded out by 36 Å, changed the mean-field temperature by a median 1%. It changed those stiffnesses and magnon speeds that we would give as values by a median 3%, and one in ten by over 14%, and it reversed the order's stability against small turns in 9 of the metals.", "The remaining notes are on the crystal's structure and ground state.", "Another structure of this formula, one from the Materials Project in space group P2_1, lies 47 meV per atom below the crystal.", "The magnetic order is undecided, since the lowest states are too close to rank with confidence. DFT often gives a metal weak moments that the real one lacks, so this one's may not be real."]}, "run_times": {"this_property": ["r²SCAN single point (4 atoms, 350 k-points, spin-polarised, light settings): 7 s on 4 vCPUs (AMD EPYC).", "r²SCAN single point with exchange couplings (4 atoms, 2,662 k-points, spin-polarised): 9.5 min on 4 vCPUs (Intel Xeon).", "UppASD, classical Heisenberg Monte Carlo temperature scan with the model's ground state and spin waves (1 spin and 708 couplings per cell, supercells of some thousands of spins): 7.2 min on 2 vCPUs (Intel Xeon).", "Together these used 53 vCPU-minutes."]}}